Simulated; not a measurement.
{"material": "amorphous Ta₁O₂.₁₄N₀.₂₄ on monolayer MoS₂", "family": "amorphous insulators on monolayer channels", "design": {"channel": "MoS2", "host": "Ta", "guest": null, "share": 0.3, "nitrogen": 0.1}, "what": "one periodic stack of amorphous Ta₁O₂.₁₄N₀.₂₄ and monolayer MoS₂, with two interfaces", "formula": "Mo12Ta32H8N8O72S24", "method": "A stack is periodic, with one perfect trigonal prismatic sheet of 12 formula units between the two faces of a film of the insulator. The film was melted and quenched alone by the learned potential PET-MAD, with every mass set to 25 u, and four hydrogens on each face, which extra anions balance (two H₂O in an oxide). Restraints kept it within 21 Å, the anions apart, and each hydrogen on an anion near its face. That potential, with D3's dispersion, laid the sheet on the film and set the stack's height. Then r²SCAN+rVV10 relaxed its atoms for up to about eight steps at Γ, and r²SCAN at one other k-point lined up the sheet and the film's middle by the potentials at their atoms. The insulator's edges are medians over 6 cells of the glass alone, which PET-MAD quenched and r²SCAN relaxed. They are from PBE0 with 1/ε∞ of exact exchange, in one snapshot of PET-MAD's zero-point and 300 K vibrations. The sheet is cut from the 2H crystal, as r²SCAN+rVV10 relaxes that. Its edges are the free sheet's in HSE06, each moved as spin–orbit coupling moves r²SCAN's. The code is our DFT code, but for the crystal, the spin–orbit shifts and the glass's ε∞, which are VASP's.", "check_against_measurements": {"summary": "This method failed its check, against 20 barriers for holes by photoemission on MoS₂ and WS₂ of one or more layers. A change of insulator was 1.31 eV off (root mean square), where 0.5 was allowed and predicting no change gives 1.28. The values were 1.0 eV off, and the worst, one each of TiO₂ and ZnO, 2.5 eV. Three changes of channel on silica were 0.95 eV off, against 0.57. Six conduction edges by internal photoemission were from 0.4 eV too low to 1.4 eV too high. These figures are from before hydrogen was tethered to the anions in the melt. The channel's gap, which the barrier for electrons subtracts, is unchecked, as are the density, the permittivity and the bonds.", "properties": {}}, "caveats": ["The barriers rest on the dipoles of the film's faces, which the potential and the assumed amount of hydrogen set, and the standard errors leave that out. The potential feels no long-range field, and nothing keeps a film unpolarised. So a stack's barriers are for the film's middle, between faces whose own can differ by 2 eV. An insulator that is grown on a sheet may meet it quite differently, and its screening of the sheet's gap isn't included.", "A stack has a gap if r²SCAN gives it over 0.3 eV at its one k-point. The others are averaged in, and the mean is unsound if they are the majority.", "By our own rule, a cell is partly crystallised if its cations' strongest Bragg peak is over half a perfect crystal's. Glassy ones have 0.15 to 0.4 of it, and some lie between.", "The hybrid's gaps of these glasses can miss those of real films by about 2 eV either way. Silica's is 9.9 eV against a measured 8.9 (Afanas'ev and Stesmans, 2000).", "The quick quench leaves defects in some films, such as molecules of water, or silicon with under four anions."], "this_stack": {"electron_barrier_ev": 0.934, "hole_barrier_ev": 1.761, "r2scan_gap_at_one_k_point_ev": 2.128}, "mean_of_all_stacks": {"electron_barrier_ev": 0.907, "hole_barrier_ev": 1.786, "percent_with_a_gap": 100.0}, "partly_crystallised": false, "strongest_bragg_peak_of_the_cations": 0.227, "closest_pair_across_without_hydrogen": {"atoms": "S–O", "angstrom": 2.87}, "hydrogens_on_no_anion": 0, "oxygens_with_two_or_more_hydrogens": 0, "quench_ps": 13.8, "structure_from_learned_potential": {"lattice_angstrom": [[11.0, 0.0, 0.0], [-5.5, 9.526, 0.0], [0.0, 0.0, 26.898]], "sites_fractional": [["Mo", 0.1795, 0.6924, 0.0518], ["S", 0.8446, 0.358, 0.9943], ["S", 0.8446, 0.3598, 0.1099], ["Mo", 0.3468, 0.0262, 0.053], ["S", 0.0121, 0.693, 0.9939], ["S", 0.0117, 0.6932, 0.1079], ["Mo", 0.1786, 0.1934, 0.0533], ["S", 0.8446, 0.8589, 0.9939], ["S", 0.8453, 0.8596, 0.1096], ["Mo", 0.3446, 0.527, 0.0537], ["S", 0.0129, 0.1931, 0.9948], ["S", 0.0099, 0.1923, 0.1103], ["Mo", 0.5121, 0.8594, 0.0523], ["S", 0.1784, 0.5247, 0.9948], ["S", 0.1762, 0.5261, 0.1105], ["Mo", 0.5117, 0.3597, 0.053], ["S", 0.1825, 0.0288, 0.9959], ["S", 0.1779, 0.0251, 0.1104], ["Mo", 0.6787, 0.6928, 0.0521], ["S", 0.3446, 0.3622, 0.9967], ["S", 0.3451, 0.36, 0.1114], ["Mo", 0.8446, 0.0256, 0.0519], ["S", 0.5109, 0.6917, 0.9949], ["S", 0.514, 0.6947, 0.1104], ["Mo", 0.6786, 0.1926, 0.0524], ["S", 0.3461, 0.8604, 0.9945], ["S", 0.3452, 0.8581, 0.1101], ["Mo", 0.8439, 0.5246, 0.0516], ["S", 0.512, 0.1933, 0.995], ["S", 0.5129, 0.193, 0.1107], ["Mo", 0.0118, 0.8604, 0.0516], ["S", 0.6763, 0.5248, 0.9944], ["S", 0.6798, 0.5276, 0.11], ["Mo", 0.0109, 0.359, 0.0525], ["S", 0.678, 0.0263, 0.9944], ["S", 0.6785, 0.0259, 0.1098], ["O", 0.9204, 0.8785, 0.4981], ["O", 0.146, 0.2366, 0.8366], ["Ta", 0.6517, 0.9999, 0.5079], ["O", 0.0679, 0.9939, 0.898], ["Ta", 0.8079, 0.2625, 0.3347], ["O", 0.8604, 0.7014, 0.5904], ["O", 0.4465, 0.2159, 0.5022], ["Ta", 0.9511, 0.8772, 0.8459], ["Ta", 0.3476, 0.0424, 0.5343], ["O", 0.7938, 0.9173, 0.4029], ["Ta", 0.7561, 0.2738, 0.7769], ["O", 0.1238, 0.4621, 0.6196], ["O", 0.9648, 0.1887, 0.6463], ["O", 0.2634, 0.2892, 0.3624], ["O", 0.8424, 0.9737, 0.8391], ["Ta", 0.8579, 0.5591, 0.4156], ["O", 0.3996, 0.4452, 0.5373], ["O", 0.5269, 0.678, 0.3921], ["O", 0.7955, 0.4241, 0.8221], ["O", 0.9055, 0.4376, 0.2928], ["Ta", 0.2453, 0.1416, 0.867], ["O", 0.8435, 0.0606, 0.5029], ["O", 0.9689, 0.5392, 0.6506], ["Ta", 0.1884, 0.6749, 0.6384], ["Ta", 0.8428, 0.8382, 0.347], ["O", 0.0361, 0.7553, 0.8433], ["Ta", 0.5368, 0.3606, 0.6952], ["O", 0.6645, 0.6325, 0.5139], ["O", 0.7275, 0.4454, 0.4705], ["O", 0.6396, 0.3618, 0.7463], ["Ta", 0.5414, 0.4318, 0.5034], ["O", 0.0214, 0.6191, 0.37], ["O", 0.5694, 0.9093, 0.4501], ["Ta", 0.9273, 0.3394, 0.6471], ["O", 0.3611, 0.2588, 0.9109], ["O", 0.0004, 0.6519, 0.2205], ["O", 0.2611, 0.5251, 0.3628], ["O", 0.0639, 0.5751, 0.7898], ["O", 0.67, 0.9403, 0.6496], ["O", 0.8317, 0.804, 0.6754], ["N", 0.3577, 0.2106, 0.8003], ["O", 0.0003, 0.0128, 0.3321], ["Ta", 0.6113, 0.888, 0.3795], ["Ta", 0.774, 0.3622, 0.5309], ["Ta", 0.2538, 0.985, 0.6689], ["Ta", 0.1362, 0.6696, 0.5018], ["O", 0.1696, 0.0884, 0.5253], ["O", 0.309, 0.0006, 0.8588], ["O", 0.7926, 0.6946, 0.8225], ["O", 0.2596, 0.9624, 0.7393], ["Ta", 0.0264, 0.0897, 0.4846], ["O", 0.6948, 0.189, 0.2761], ["O", 0.6419, 0.4009, 0.5594], ["O", 0.8301, 0.2974, 0.7083], ["Ta", 0.3789, 0.0442, 0.7946], ["N", 0.3587, 0.8791, 0.6488], ["O", 0.7845, 0.3758, 0.3821], ["Ta", 0.9673, 0.1278, 0.7924], ["Ta", 0.0786, 0.1745, 0.3774], ["Ta", 0.2851, 0.3486, 0.7787], ["O", 0.368, 0.6713, 0.6053], ["O", 0.9012, 0.7304, 0.3041], ["N", 0.4952, 0.9851, 0.5547], ["O", 0.4161, 0.4146, 0.7215], ["N", 0.8789, 0.2295, 0.8082], ["O", 0.4336, 0.1719, 0.6788], ["Ta", 0.4185, 0.4895, 0.3792], ["Ta", 0.7968, 0.7958, 0.5484], ["Ta", 0.1418, 0.1275, 0.5984], ["O", 0.9691, 0.2471, 0.3438], ["N", 0.279, 0.0578, 0.5984], ["O", 0.4723, 0.4297, 0.4372], ["Ta", 0.2512, 0.6451, 0.774], ["O", 0.6833, 0.0805, 0.3634], ["O", 0.2396, 0.8791, 0.4978], ["O", 0.0937, 0.7891, 0.6601], ["O", 0.7034, 0.1927, 0.4967], ["O", 0.3631, 0.8322, 0.7945], ["N", 0.5645, 0.8348, 0.8573], ["O", 0.8917, 0.6396, 0.7327], ["O", 0.1077, 0.0442, 0.6656], ["Ta", 0.9044, 0.6127, 0.8013], ["O", 0.9253, 0.9764, 0.5932], ["O", 0.0541, 0.2425, 0.4405], ["O", 0.9873, 0.6703, 0.4639], ["O", 0.1906, 0.712, 0.3004], ["O", 0.4166, 0.8314, 0.3615], ["O", 0.2354, 0.6313, 0.7042], ["Ta", 0.4961, 0.8665, 0.6098], ["N", 0.3202, 0.529, 0.7987], ["O", 0.156, 0.7114, 0.5722], ["O", 0.5779, 0.1146, 0.7892], ["O", 0.0814, 0.0395, 0.4248], ["Ta", 0.2351, 0.6776, 0.3686], ["O", 0.6469, 0.8537, 0.5552], ["O", 0.8659, 0.0303, 0.7322], ["Ta", 0.234, 0.434, 0.5651], ["O", 0.6882, 0.8334, 0.3183], ["O", 0.9618, 0.4859, 0.5223], ["O", 0.6874, 0.5, 0.6566], ["O", 0.2254, 0.683, 0.438], ["O", 0.8005, 0.2862, 0.5957], ["O", 0.0546, 0.9869, 0.7945], ["O", 0.2634, 0.3117, 0.617], ["O", 0.2204, 0.551, 0.5179], ["O", 0.1183, 0.2619, 0.7439], ["Ta", 0.9978, 0.632, 0.2885], ["O", 0.0939, 0.2548, 0.5441], ["N", 0.5189, 0.4822, 0.3209], ["Ta", 0.8565, 0.9855, 0.6649], ["O", 0.7929, 0.6709, 0.3914], ["Ta", 0.8746, 0.6592, 0.6615], ["H", 0.602, 0.5641, 0.3045], ["H", 0.4849, 0.3926, 0.3013], ["H", 0.0086, 0.6663, 0.1849], ["H", 0.7209, 0.248, 0.2472], ["H", 0.499, 0.8499, 0.8328], ["H", 0.5476, 0.856, 0.8926], ["H", 0.537, 0.7316, 0.8547], ["H", 0.6722, 0.8977, 0.8485]]}, "structure_after_r2scan": {"lattice_angstrom": [[11.0, 0.0, 0.0], [-5.5, 9.526, 0.0], [0.0, 0.0, 26.898]], "sites_fractional": [["Mo", 0.1952, 0.7584, 0.054], ["S", 0.8614, 0.4248, 0.9958], ["S", 0.8615, 0.4247, 0.1121], ["Mo", 0.3617, 0.0918, 0.0545], ["S", 0.0282, 0.7591, 0.9961], ["S", 0.028, 0.7579, 0.1117], ["Mo", 0.1953, 0.2587, 0.0546], ["S", 0.8616, 0.9248, 0.9962], ["S", 0.8607, 0.925, 0.1124], ["Mo", 0.3613, 0.5916, 0.0544], ["S", 0.0288, 0.2581, 0.996], ["S", 0.0278, 0.2586, 0.1122], ["Mo", 0.5282, 0.9253, 0.0541], ["S", 0.1951, 0.5917, 0.996], ["S", 0.1944, 0.5914, 0.1122], ["Mo", 0.5277, 0.4248, 0.054], ["S", 0.1946, 0.0913, 0.9975], ["S", 0.1951, 0.092, 0.1129], ["Mo", 0.6948, 0.7583, 0.0542], ["S", 0.361, 0.4255, 0.9964], ["S", 0.3619, 0.4254, 0.1125], ["Mo", 0.8615, 0.0917, 0.0541], ["S", 0.528, 0.7583, 0.9961], ["S", 0.5283, 0.7587, 0.1122], ["Mo", 0.6949, 0.2585, 0.0541], ["S", 0.3616, 0.9255, 0.996], ["S", 0.3616, 0.9246, 0.1122], ["Mo", 0.8611, 0.5911, 0.0539], ["S", 0.528, 0.2581, 0.9961], ["S", 0.5285, 0.2587, 0.1123], ["Mo", 0.0279, 0.9254, 0.0547], ["S", 0.6945, 0.5915, 0.9959], ["S", 0.6948, 0.5914, 0.1121], ["Mo", 0.0281, 0.425, 0.054], ["S", 0.695, 0.0918, 0.996], ["S", 0.6949, 0.0919, 0.1121], ["O", 0.9285, 0.8184, 0.4978], ["O", 0.1379, 0.2271, 0.8365], ["Ta", 0.6489, 0.969, 0.5086], ["O", 0.0659, 0.9856, 0.8983], ["Ta", 0.8071, 0.2323, 0.331], ["O", 0.8451, 0.6882, 0.592], ["O", 0.439, 0.1881, 0.5052], ["Ta", 0.9516, 0.8686, 0.8459], ["Ta", 0.3491, 0.0152, 0.536], ["O", 0.8002, 0.8807, 0.41], ["Ta", 0.7438, 0.2585, 0.7766], ["O", 0.1217, 0.4546, 0.6243], ["O", 0.9609, 0.1758, 0.6458], ["O", 0.2667, 0.2617, 0.361], ["O", 0.8399, 0.9631, 0.8388], ["Ta", 0.8551, 0.5177, 0.4141], ["O", 0.3934, 0.4219, 0.5367], ["O", 0.5232, 0.6457, 0.3976], ["O", 0.7724, 0.4077, 0.8199], ["O", 0.8932, 0.4101, 0.2908], ["Ta", 0.2418, 0.1385, 0.8683], ["O", 0.8261, 0.9748, 0.5035], ["O", 0.9586, 0.5274, 0.6487], ["Ta", 0.1782, 0.6637, 0.6394], ["Ta", 0.8655, 0.82, 0.3524], ["O", 0.028, 0.7412, 0.844], ["Ta", 0.5189, 0.345, 0.6903], ["O", 0.6577, 0.6103, 0.5134], ["O", 0.7278, 0.411, 0.4706], ["O", 0.6133, 0.3203, 0.7392], ["Ta", 0.5379, 0.4098, 0.5059], ["O", 0.0232, 0.5773, 0.3698], ["O", 0.5713, 0.891, 0.4486], ["Ta", 0.9238, 0.3275, 0.6483], ["O", 0.352, 0.26, 0.9123], ["O", 0.0064, 0.6326, 0.2208], ["O", 0.2576, 0.4912, 0.3697], ["O", 0.0481, 0.5549, 0.7922], ["O", 0.6645, 0.9249, 0.6518], ["O", 0.8361, 0.7964, 0.6782], ["N", 0.3512, 0.2053, 0.8003], ["O", 0.9834, 0.9977, 0.3217], ["Ta", 0.6136, 0.852, 0.3804], ["Ta", 0.7769, 0.3397, 0.5321], ["Ta", 0.2415, 0.9779, 0.6646], ["Ta", 0.1401, 0.654, 0.5023], ["O", 0.1325, 0.0855, 0.5164], ["O", 0.3036, 0.9978, 0.8587], ["O", 0.7873, 0.686, 0.8232], ["O", 0.2656, 0.9712, 0.7342], ["Ta", 0.9981, 0.0056, 0.4676], ["O", 0.6786, 0.157, 0.2767], ["O", 0.6418, 0.3792, 0.5594], ["O", 0.8308, 0.2885, 0.7097], ["Ta", 0.3726, 0.0396, 0.7943], ["N", 0.3505, 0.8719, 0.6458], ["O", 0.7803, 0.3316, 0.3822], ["Ta", 0.959, 0.1182, 0.793], ["Ta", 0.0754, 0.1507, 0.3677], ["Ta", 0.2764, 0.3414, 0.7785], ["O", 0.3617, 0.654, 0.6095], ["O", 0.9334, 0.7222, 0.3093], ["N", 0.4957, 0.964, 0.554], ["O", 0.4042, 0.4007, 0.7212], ["N", 0.8678, 0.2171, 0.8086], ["O", 0.4174, 0.1647, 0.6649], ["Ta", 0.4188, 0.4579, 0.3815], ["Ta", 0.7927, 0.781, 0.5454], ["Ta", 0.1217, 0.1184, 0.5923], ["O", 0.9828, 0.2404, 0.3357], ["N", 0.2435, 0.0311, 0.5899], ["O", 0.4761, 0.3956, 0.4378], ["Ta", 0.2362, 0.6354, 0.7754], ["O", 0.705, 0.0433, 0.3593], ["O", 0.2326, 0.8637, 0.4957], ["O", 0.0852, 0.7782, 0.6603], ["O", 0.7328, 0.1662, 0.5009], ["O", 0.3407, 0.8224, 0.7945], ["N", 0.5578, 0.8087, 0.8521], ["O", 0.8796, 0.618, 0.7331], ["O", 0.0966, 0.0358, 0.6622], ["Ta", 0.8916, 0.5975, 0.8019], ["O", 0.9112, 0.9581, 0.5929], ["O", 0.0188, 0.1715, 0.4323], ["O", 0.9876, 0.6289, 0.4609], ["O", 0.1959, 0.6755, 0.3006], ["O", 0.4269, 0.7994, 0.3591], ["O", 0.2229, 0.6261, 0.7058], ["Ta", 0.4911, 0.8489, 0.6126], ["N", 0.3136, 0.5236, 0.7982], ["O", 0.1548, 0.7021, 0.5722], ["O", 0.5689, 0.0975, 0.7921], ["O", 0.0699, 0.9803, 0.4059], ["Ta", 0.2391, 0.6481, 0.37], ["O", 0.6276, 0.8219, 0.5579], ["O", 0.8613, 0.0212, 0.7326], ["Ta", 0.2383, 0.4287, 0.5707], ["O", 0.6984, 0.7888, 0.3252], ["O", 0.9615, 0.4714, 0.529], ["O", 0.6752, 0.4942, 0.6575], ["O", 0.236, 0.6766, 0.438], ["O", 0.7901, 0.2663, 0.5992], ["O", 0.0535, 0.977, 0.7943], ["O", 0.2631, 0.2964, 0.6166], ["O", 0.2274, 0.5445, 0.5196], ["O", 0.1087, 0.2553, 0.7444], ["Ta", 0.0048, 0.6051, 0.2889], ["O", 0.084, 0.2633, 0.5535], ["N", 0.5238, 0.476, 0.3213], ["Ta", 0.8553, 0.9739, 0.6654], ["O", 0.7951, 0.6336, 0.3911], ["Ta", 0.8657, 0.6449, 0.6617], ["H", 0.598, 0.5727, 0.3092], ["H", 0.5008, 0.399, 0.2962], ["H", 0.0183, 0.6868, 0.191], ["H", 0.6878, 0.2142, 0.2482], ["H", 0.4964, 0.8394, 0.8325], ["H", 0.5388, 0.8086, 0.8892], ["H", 0.5262, 0.708, 0.8411], ["H", 0.6662, 0.8746, 0.8452]]}, "definitions": "The barrier for holes is the channel's valence edge less the insulator's, and that for electrons is the insulator's conduction edge less the channel's. By our own rule, the glass's valence edge passes over one filled level for every 20 anions, which in oxides usually puts it 0.2 to 0.7 eV under the highest, and with nitrogen can put it further. Its conduction edge passes over up to as many empty levels that are spread over fewer than ten atoms.", "run_times": ["r²SCAN and HSE06 on the channel in our DFT code, 2 runs (3 to 12 atoms): 8 to 30 s each on 16 vCPUs (AMD EPYC, Intel Xeon).", "melt, quench and vibrations of the glass with PET-MAD, 6 runs (98 atoms): 808 to 2,066 s each on 4 vCPUs (AMD EPYC, Intel Xeon).", "r²SCAN relaxation of the glass in our DFT code, 6 runs (98 atoms): 106 to 384 s each on 16 vCPUs (AMD EPYC).", "levels of the glass in our DFT code, once with HSE06 and twice with dielectric-dependent PBE0, 6 runs (98 atoms): 179 to 394 s each on 16 vCPUs (AMD EPYC).", "melt and quench of the film with PET-MAD, 16 runs (120 atoms): 1,098 to 4,220 s each on 4 vCPUs (AMD EPYC, Intel Xeon).", "relaxation of the sheet on the film with PET-MAD and D3, 16 runs (156 atoms): 363 to 611 s each on 4 vCPUs (AMD EPYC, Intel Xeon).", "r²SCAN+rVV10 relaxation of the stack in our DFT code, 16 runs (156 atoms): 63 to 130 s each on 16 vCPUs (AMD EPYC, Intel Xeon)."]}